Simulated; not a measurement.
{"formula": "CaSn3", "space_group": "Pm-3m", "property": "surface energy and work function", "of": {"face": "(1 1 0)", "termination": "half a plane of Sn, with CaSn at 1.68 Å beneath it as cut"}, "method": {"name": "r²SCAN on a slab", "program": "dft", "known_error": "In our r²SCAN tests, work functions were 0.2 eV too low on average and up to 0.7 (37 faces of 16 crystals), and five elements' mean surface energies within 21% of measurement; compounds' are untested."}, "notes": ["The surface stress is rough: in our test on one face of a metal, it went from 0.8 to 1.9 N/m with the mesh and the thickness.", "The cut leaves half of one plane on each side, and a face that ends in a whole plane can have very different values.", "The cut breaks 18.9 Ca–Sn (3.35 Å) and 18.9 Sn–Sn (3.35 Å) bonds per nm², for the two new faces together.", "The slab is bare and stoichiometric. A learned potential (PET-OMat) chose its cut and starting positions, from which r²SCAN relaxed it, with its middle held. A reconstruction may have been missed, and no other thickness was tried.", "The values leave out spin–orbit coupling.", "The remaining notes are on the crystal's structure and ground state.", "r²SCAN puts grey tin, the reference for Sn, about 0.1 eV per atom too far below white tin, the metal (against the real difference in Mehl et al., arXiv:2010.07168). So a metal's formation energy can be about 0.1 eV too high for each Sn atom, as our fit to measured intermetallics also finds, with a wide scatter. That changes its energy above the hull only where elemental Sn is a competing phase."], "caution": "The crystal's structure or ground state is in some doubt; see the notes after the results.", "values": {"surface_energy_J_per_m2": 0.55, "work_function_eV": 3.77, "tensile_surface_stress_averaged_over_directions_N_per_m": 0.4, "outer_atoms_move_out_from_slab_middle_A": {"Sn": -0.24}}, "structure": {"cell": {"a": 4.739}, "sites": [["Ca", "1a", 0, 0, 0], ["Sn", "3c", 0, 0.5, 0.5]], "relaxed_in": "r²SCAN", "starting_structure": "a measured one from the Crystallography Open Database", "slab": {"atoms": 40, "thickness_A": 16.8, "surface_cell": {"a": 6.7, "b": 9.48, "gamma": 90.0}}}, "ground_state": {"method": "r²SCAN", "program": "dft", "energy_above_hull_meV_per_atom": 53, "magnetic_order": "none"}, "notes_on_the_results": {"notes": ["Another cut of this face gives 0.51 J/m², as the mean of its two sides.", "The remaining notes are on the crystal's structure and ground state.", "Learned potentials relaxed some other structures of this formula and put them higher, and DFT didn't calculate them, so one may still be lower."]}, "run_times": {"this_property": ["The learned potential PET-OMat, first guess at the structure, which DFT may not use (4 atoms): 8 s on 4 vCPUs (AMD EPYC).", "The learned potential PET-OMat, screening and relaxations of candidate slabs, 3 runs (at most 112 atoms): from 26 s (1 face) to 73 s (9 faces) on 16 vCPUs, summing to 2.2 min.", "r²SCAN relaxation in a fixed cell, 5 runs (cell with vacuum): from 14 s (12 atoms, 64 k-points, 5 steps) to 70 s (24 atoms, 32 k-points, 8 steps) on 16 vCPUs (AMD EPYC), summing to 3.4 min.", "r²SCAN single point, 4 runs (cell with vacuum): from 15 s (24 atoms, 81 k-points) to 54 s (40 atoms, 54 k-points) on 16 vCPUs (AMD EPYC), summing to 2.7 min.", "r²SCAN single point, 6 runs: from 21 s (4 atoms, 2,016 k-points) to 74 s (8 atoms, 1,080 k-points) on 4 vCPUs (AMD EPYC), summing to 4.6 min.", "Together these used 2.5 vCPU-hours.", "These runs were for 5 cuts of its faces together."]}}